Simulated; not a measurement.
{"formula": "CuCdGe2O6", "space_group": "C2/c", "property": "electric field gradients and quadrupole couplings", "method": {"name": "r²SCAN+U (U = 3 eV on Cu)", "program": "dft", "known_error": "In our tests on 74 crystals, none a known magnet or with a U, 83 quadrupole couplings lay typically 10% from the measured ones, but small ones can be far off, and in four salts with nearly degenerate d orbitals Fe's Mössbauer splittings were mostly 1.6 to 3 times too large."}, "notes": ["The gradients are for atoms at rest. Vzz is the tensor's principal value of largest size. A coupling is the size of eQVzz/h, for the isotope's tabulated quadrupole moment Q (Stone, IAEA, INDC(NDS)-0833, 2021). A site's number counts its element's sites in the structure's order.", "The gradients are those of the magnetic state, whose order, uneven filling of the orbitals or slight distortion can give a site a gradient or an asymmetry that the structure's symmetry forbids. Where it makes a site's atoms differ, the largest is given. An NQR line leaves out the hyperfine field of that order, which would split it.", "The remaining notes are on the crystal's structure and ground state.", "In our tests on ten oxides and oxychlorides of divalent Cu, the gap in r²SCAN with a U missed measured ones by 0.4 eV on average, and was from 1.0 too narrow to 0.4 too wide.", "r²SCAN+U can choose the wrong magnetic order, or give one to a crystal that really has none."], "caution": "Some of these results are doubtful; see the notes after them.", "structure": {"cell": {"a": 10.254, "b": 9.488, "c": 5.619, "beta": 110.11}, "sites": [["Cu", "4e", 0, 0.2453, 0.25], ["Cd", "4e", 0, 0.8995, 0.25], ["Ge", "8f", 0.1955, 0.4138, 0.7133], ["O", "8f", 0.1167, 0.2551, 0.5906], ["O", "8f", 0.1232, 0.0931, 0.1661], ["O", "8f", 0.1382, 0.4596, 0.9671]], "relaxed_in": "r²SCAN+U (U = 3 eV on Cu)", "starting_structure": "a calculated one from the Alexandria database"}, "values": {"sites": {"Cu": {"Vzz_1e21_V_per_m2": 16.3, "asymmetry": 0.07, "Vzz_axis": "towards a neighbouring O", "isotope": "63Cu", "quadrupole_coupling_size_MHz": 86.7, "highest_NQR_line_MHz": 43.4}, "Cd": {"Vzz_1e21_V_per_m2": -5.09, "asymmetry": 0.6}, "Ge": {"Vzz_1e21_V_per_m2": -6.09, "asymmetry": 0.03, "isotope": "73Ge", "quadrupole_coupling_size_MHz": 28.9, "highest_NQR_line_MHz": 4.81}, "O1": {"Vzz_1e21_V_per_m2": 9.39, "asymmetry": 0.93, "isotope": "17O", "quadrupole_coupling_size_MHz": 5.81, "highest_NQR_line_MHz": 1.55}, "O2": {"Vzz_1e21_V_per_m2": 8.48, "asymmetry": 0.18, "isotope": "17O", "quadrupole_coupling_size_MHz": 5.25, "highest_NQR_line_MHz": 1.56}, "O3": {"Vzz_1e21_V_per_m2": 12.1, "asymmetry": 0.47, "isotope": "17O", "quadrupole_coupling_size_MHz": 7.48, "highest_NQR_line_MHz": 2.16}}}, "ground_state": {"method": "r²SCAN+U", "program": "dft", "energy_above_hull_meV_per_atom": 37, "magnetic_order": "ferromagnetic", "kind_of_order_is_decided_in_this_method": false}, "notes_on_the_results": {"notes": ["By Löwdin's projections, Cu's d orbitals hold 9.23 electrons, and dxy + dx²−y² − (dxz + dyz)/2 − dz² is +0.73, with z along the axis of Vzz. These counts move charge from anions to cations, so they compare only between sites with like neighbours, and to about 0.03 electron. A positive imbalance makes Vzz more positive, but uneven p orbitals, which aren't counted, often outweigh it.", "Where the asymmetry is near 1, Vzz's sign and axis say little.", "The remaining notes are on the crystal's structure and ground state.", "The magnetic order is undecided, since the lowest states are too close to rank with confidence.", "The gap depends on the order: in r²SCAN+U and on the same k-points, another state, with opposed spins and no net moment, has a gap that is 0.16 eV wider.", "The electrons with a U may settle in several states, and this is the lowest that a search found in this cell."]}, "run_times": {"this_property": ["r²SCAN+U single point with electric field gradients (20 atoms, 160 k-points, spin-polarised): 18 s on 16 vCPUs (AMD EPYC).", "r²SCAN+U single point (20 atoms, 160 k-points, spin-polarised): 79 s on 16 vCPUs (Intel Xeon).", "Together these used 26 vCPU-minutes."]}}